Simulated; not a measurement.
{"formula": "Lu(SeO3)F", "space_group": "P2_1/m", "property": "point defect", "of": {"defect": "Mg on Lu's site"}, "method": {"name": "r²SCAN supercell at one k-point, searched from several starting structures in PBEsol, corrected for its size, and set against HSE06's band edges", "program": "VASP 6.6.1, with our DFT code for the band edges and the permittivity, and pydefect 0.10.1 for the correction", "known_error": "Twenty-four acceptors' levels were 0.26 eV from measured ones on average, and mostly too deep; formation energies were 0.5 eV off for Schottky and Frenkel pairs, nearly all in halides, and a like calculation of neutral oxygen vacancies was 0.8 eV off."}, "notes": ["Charges from +3 to −1 were calculated, in a supercell of 48 atoms whose images lie 9.5 Å apart. There, at one mean-value k-point, away from Γ, VASP relaxed 16 defect structures with PBEsol, and then, with r²SCAN, the best at each charge that the defect held. A relaxation stops, often at its first step in the second functional, once it is predicted to gain under 4 meV more in the first or 8 meV in the second, and that gain is counted. One that runs out of steps may have up to 50 meV left. The size correction (after Kumagai and Oba) uses a static permittivity of 4.9 to 10.1 by axis.", "Only the nearest neighbours are listed, so longer bonds may be left out.", "The remaining notes are on the crystal's structure and ground state.", "The gap in r²SCAN is typically 20 to 30% too narrow, by our tests."], "caution": "Some of these results are doubtful; see the notes after them.", "values": {"stable_charges": null, "transition_levels": null, "formation_energy_with_fermi_level_at_valence_band_top_eV": null, "formation_energy_with_fermi_level_in_mid_gap_eV": null}, "structure": {"cell": {"a": 4.304, "b": 6.89, "c": 6.485, "beta": 95.08}, "sites": [["Lu", "2e", 0.0382, 0.25, 0.129], ["Se", "2e", 0.8181, 0.25, 0.6472], ["O", "2e", 0.0809, 0.25, 0.4732], ["O", "4f", 0.0499, 0.5725, 0.1796], ["F", "2e", 0.5372, 0.25, 0.1368]], "relaxed_in": "r²SCAN", "starting_structure": "a calculated one from the Materials Project"}, "ground_state": {"method": "r²SCAN", "program": "our DFT code", "energy_above_hull_meV_per_atom": 2, "magnetic_order": "none"}, "notes_on_the_results": {"notes": ["The band edges are HSE06's, by our DFT code, 5.4 eV apart. Aligned by the mean electrostatic potential, HSE06's valence-band top lies 0.61 eV below r²SCAN's, and its conduction-band bottom 0.48 eV above r²SCAN's, whose gap is 4.32 eV with the supercell's settings. Unless it is said below, a deep level stays put while those edges move, so its depth changes by that edge's shift.", "The defect's levels aren't settled, since at a charge of +3 the whole cell rearranged. Started from the same rearrangement, the perfect supercell gains nothing that matters in PBEsol, so the rearrangement is the defect's own, and reaches too far for this cell.", "The study goes on without counting those runs of the defect, so none of the numbers below is settled. That leaves no calculated state at a charge of +3, though one there may be stable. It may lie far lower, so any formation energy below may be far too high, and any charge beyond those that were calculated is a guess. As the Fermi level rises through the gap, the defect's charge goes from 0 to −1. (0/−1) lies 1.60 eV above the valence-band top and 3.81 eV below the conduction-band bottom: its hole traps itself on and around one Se (one with 3 O neighbours). That comes from the closed shell's own orbital, counted from the band edge, which avoids the self-interaction that spreads such a carrier. This level moves with that edge, so HSE06's shift is no part of its depth. In our tests a carrier that spreads this far over its neighbours came out 0.2 to 0.3 eV too deep in a cell of the usual size. A missing state could only deepen the acceptor level.", "At a charge of −1, it has 2 F at 2.06 Å and 5 O at 2.13 to 2.42 Å, where Lu had 2 F at 2.15 Å and 5 O at 2.22 to 2.35 Å. At a charge of 0 the defect has the trapped hole. 27% of its orbital is on one Se, with 61% in all on three O nearby. The Se's 3 bonds to O, of 1.70 Å, shorten by 0.05 Å.", "Formation energy, not settled: 0.39 eV with the Fermi level in mid-gap (1.50 eV at the valence-band top and −2.31 eV at the conduction-band bottom), under the conditions of growth that favour the defect most, with chemical potentials, counted from the elements at 0 K, of −5.89 eV for Mg and −9.14 eV for Lu, in equilibrium with O₂ gas at 1000 K and 1 bar, elemental Se, solid LuF₃ (structure by analogy), solid Lu₃(SeO₃)₄F and solid MgF₂ from the Materials Project. Where the energy is below zero, the defect would form until it had moved the Fermi level. These energies put the crystal 2 meV per atom above its competing phases of other formulas, which is within the functional's error, so it is taken as level with them, which narrows the chemical potentials' range or fixes them.", "At a charge of 0 the defect can capture an electron from the conduction-band bottom, which frees 3.81 eV. Its luminescence isn't settled, since its levels aren't, so these numbers are only for information. The atoms then move, by 3.4 amu^½ Å in mass-weighted distance, and give 1.04 eV to phonons, so the emission peaks at 2.77 eV. Of that relaxation, 0.39 eV is the correction for the cell's size, mostly for the ions' polarisation beyond it. The motion and its forces are only those within the cell. By the forces that set off that motion, the phonons' mean energy is 69 meV, and so the Huang–Rhys factor is 15. That makes the band 0.63 eV wide at half its height in the cold, and 0.67 eV at 300 K. The two states' parabolas cross 1.9 eV up, which is the classical barrier to capture without light. Any error in HSE06's gap passes into these energies.", "At a charge of +3 at least one starting structure didn't settle, or rearranged the whole cell, and is left out.", "These further numbers aren't settled. A state at a charge of +3 isn't counted, since the whole cell rearranged. If it is counted, then by r²SCAN's own states, at +3, +2, +1, 0 and −1, without the trapped one, (+3/+1) lies 0.61 eV above the valence-band top.", "Another form of this crystal is 1 meV per atom lower, so this one may be unstable to a distortion that this supercell can't hold."]}, "run_times": {"this_property": ["Our DFT code, r²SCAN single point (12 atoms, 48 k-points): 7 s on 4 vCPUs (AMD EPYC).", "Our DFT code, HSE06 single point with band energies (12 atoms, 36 k-points, bands at 2 k-points): 46 s on 16 vCPUs (Intel Xeon).", "Our DFT code, r²SCAN single point with band energies (12 atoms, 112 k-points, bands at 4 k-points): 7 s on 4 vCPUs (AMD EPYC).", "Our DFT code, r²SCAN DFPT Γ-point phonons, permittivity and Born charges with their ground state (12 atoms, 48 k-points, further k-points of its own for the field's response): 30 s on 16 vCPUs (AMD EPYC).", "pydefect, finite-size charge corrections, 28 runs: 2 to 3 s each on 4 vCPUs (AMD EPYC), summing to 65 s.", "Its runs, timed or not, include those on the perfect crystal, and any on an element, but not those behind its hull of competing phases."]}}